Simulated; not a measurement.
{"formula": "Ba6Al4(B6O13)(B6O14)(BO3)2", "space_group": "P-1", "property": "the band gap as a Kohn–Sham gap plus an explicit derivative discontinuity", "method": {"name": "the GLLB-SC potential, starting from the crystal as relaxed in r²SCAN", "program": "GPAW 26.7.0", "run_in": "GLLB-SC", "in_general": "Kuisma and colleagues' potential (2010) models exact exchange, and jumps when an electron is added. It runs self-consistently on the ground state's structure, in any antiferromagnetic order, without spin–orbit coupling. Against measured gaps (Tran and Blaha's list, 2017), at measured cells, ours err by 0.35 eV without bias for 29 common s–p semiconductors. They average 0.8 eV too high for 19 wide-gap insulators, and 0.9 too low for four copper(I) compounds. GPAW gives the levels and the discontinuity, and our own scripts find the band edges. Any check in JDFTx uses pseudopotentials from an atomic solver of our own, since it can't read GPAW's files."}, "values": {"band_gap_in_GLLB-SC_in_eV": 8.5, "excess_of_the_least_direct_gap_over_the_band_gap_in_GLLB-SC_in_eV": 0}, "structure": {"cell": {"a": 7.025, "b": 13.926, "c": 14.756, "alpha": 86.63, "beta": 89.01, "gamma": 83.52}, "sites": [["Ba", "2i", 0.0434, 0.1458, 0.243], ["Ba", "2i", 0.0521, 0.6397, 0.242], ["Ba", "2i", 0.2097, 0.9046, 0.4536], ["Ba", "2i", 0.2162, 0.4083, 0.4529], ["Ba", "2i", 0.4271, 0.8863, 0.1751], ["Ba", "2i", 0.438, 0.3908, 0.1716], ["Al", "2i", 0.0503, 0.5923, 0.9662], ["Al", "2i", 0.0616, 0.1788, 0.9576], ["Al", "2i", 0.281, 0.6422, 0.627], ["Al", "2i", 0.288, 0.1408, 0.6279], ["B", "2i", -0.0019, 0.6094, 0.7705], ["B", "2i", 0.0096, 0.1152, 0.7738], ["B", "2i", 0.1562, 0.6714, 0.4452], ["B", "2i", 0.16, 0.1696, 0.447], ["B", "2i", 0.2302, 0.3666, 0.9333], ["B", "2i", 0.2541, 0.862, 0.9246], ["B", "2i", 0.4139, 0.4459, 0.6482], ["B", "2i", 0.4189, 0.1178, 0.0348], ["B", "2i", 0.4252, 0.6256, 0.0351], ["B", "2i", 0.4273, 0.9446, 0.6485], ["B", "2i", 0.4288, 0.7238, 0.3392], ["B", "2i", 0.429, 0.227, 0.339], ["B", "2i", 0.4746, 0.373, 0.8033], ["B", "2i", 0.4972, 0.1267, 0.1995], ["O", "2i", 0.0463, 0.3658, 0.1408], ["O", "2i", 0.0475, 0.8447, 0.143], ["O", "2i", 0.07, 0.8566, 0.947], ["O", "2i", 0.0699, 0.5941, 0.4249], ["O", "2i", 0.0786, 0.0921, 0.4226], ["O", "2i", 0.0797, 0.303, 0.9643], ["O", "2i", 0.0938, 0.9489, 0.2615], ["O", "2i", 0.1087, 0.4495, 0.2709], ["O", "2i", 0.117, 0.4607, 0.9501], ["O", "2i", 0.1441, 0.655, 0.7269], ["O", "2i", 0.1655, 0.1519, 0.7315], ["O", "2i", 0.1634, 0.1963, 0.5356], ["O", "2i", 0.1719, 0.7016, 0.5319], ["O", "2i", 0.227, 0.729, 0.3738], ["O", "2i", 0.2337, 0.2309, 0.3798], ["O", "2i", 0.2873, 0.6253, 0.9725], ["O", "2i", 0.2947, 0.1172, 0.9662], ["O", "2i", 0.2919, 0.3504, 0.8413], ["O", "2i", 0.3101, 0.8588, 0.8356], ["O", "2i", 0.3425, 0.5225, 0.593], ["O", "2i", 0.3514, 0.0209, 0.5947], ["O", "2i", 0.3724, 0.1033, 0.1245], ["O", "2i", 0.3953, 0.5989, 0.1253], ["O", "2i", 0.3912, 0.8717, 0.9898], ["O", "2i", 0.3981, 0.3504, 0.9942], ["O", "2i", 0.4062, 0.2103, 0.2412], ["O", "2i", 0.4203, 0.707, 0.2416], ["O", "2i", 0.4436, 0.8539, 0.6162], ["O", "2i", 0.4511, 0.3569, 0.6123], ["O", "2i", 0.4465, 0.4587, 0.7379], ["O", "2i", 0.4863, 0.9581, 0.7353], ["O", "2i", 0.495, 0.8162, 0.3526], ["O", "2i", 0.4997, 0.6816, 0.6516]], "relaxed_in": "r²SCAN", "starting_structure": "a measured one from the Crystallography Open Database"}, "notes_on_the_results": {"notes": ["Band gap in GLLB-SC, by GPAW, on the structure that r²SCAN gave: 8.50 eV, direct, at Γ.", "The Kohn–Sham levels lie 6.18 eV apart, and the derivative discontinuity raises the empty ones by 2.32 eV.", "Band gap in r²SCAN itself, by our DFT code in the ground state: 5.14 eV, direct, at Γ."]}, "run_times": {"this_calculation": ["GPAW, GLLB-SC ground state and band-edge search (114 atoms, 8 k-points): 18 h on 32 vCPUs (AMD EPYC)."]}}